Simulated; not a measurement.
{"formula": "Cs2LaTa6O3Br15", "space_group": "P-31c", "property": "effective masses", "method": {"name": "r²SCAN+rVV10 without spin–orbit coupling or phonons, as the bare bands' conductivity masses, averaged over each edge's carriers at 300 K", "program": "The DFT code and BoltzTraP2 26.3.1"}, "notes": ["A carrier's mass is the harmonic mean over directions.", "The distance to the next band is the least at one k-point, among the states within 0.1 eV of the edge.", "A density-of-states mass gives the effective density of states at 300 K, and can lie under the conductivity mass where a band isn't parabolic.", "Spin–orbit coupling on its heavy atoms can change the masses markedly.", "The remaining notes are on the crystal's structure and ground state.", "The gap of a halide in r²SCAN+rVV10 is typically 25 to 35% too narrow, by our tests.", "With spin–orbit coupling a gap in r²SCAN+rVV10 is usually too narrow, so it needn't be nearer the real one than the gap without."], "caution": "Some of these results are doubtful; see the notes after them.", "values": {"electron_mass_mₑ": 3.4, "electron_masses_by_direction_mₑ": {"in the ab plane": 14, "along c": 1.4}, "electron_density_of_states_mass_mₑ": 3.8, "effective_density_of_conduction_states_at_300_K_per_cm3": 1.8e+20, "conduction_bottom_at": "Γ", "distance_to_the_next_conduction_band_eV": 0.0, "hole_mass_mₑ": 24, "hole_masses_by_direction_mₑ": {"in the ab plane": 32, "along c": 16}, "hole_density_of_states_mass_mₑ": 14, "effective_density_of_valence_states_at_300_K_per_cm3": 1.3e+21, "valence_top_at": "M", "distance_to_the_next_valence_band_eV": 0.0}, "structure": {"cell": {"a": 9.525, "c": 17.85}, "sites": [["Cs", "4f", "1/3", "2/3", 0.5492], ["La", "2c", "1/3", "2/3", 0.25], ["Ta", "12i", 0.0164, 0.1888, 0.1855], ["O", "6h", 0.1801, 0.8199, 0.25], ["Br", "6h", 0.7856, 0.2144, 0.25], ["Br", "12i", 0.019, 0.2237, 0.9156], ["Br", "12i", 0.075, 0.4715, 0.1161]], "relaxed_in": "r²SCAN+rVV10", "starting_structure": "a calculated one from the Materials Project"}, "ground_state": {"method": "r²SCAN+rVV10", "program": "dft", "energy_above_hull_meV_per_atom": 0, "magnetic_order": "none"}, "notes_on_the_results": {"notes": ["With spin–orbit coupling the valence top is at K, so the holes' masses may differ from these.", "The remaining notes are on the crystal's structure and ground state.", "The ground state's band edges weren't searched for again with spin–orbit coupling, so its gap with that may be too wide."], "on_the_method": {"known_error": "We have no test on bands as narrow as its electrons' and holes', whose masses depend strongly on the functional, and whose real carriers often hop as small polarons."}}, "run_times": {"this_property": ["r²SCAN+rVV10 single point with band energies, 6 runs (54 atoms, 12 k-points): from 17 s (bands at 9 k-points) to 6.0 min (bands at 320 k-points) on 16 vCPUs (AMD EPYC), summing to 15 min.", "BoltzTraP2, band interpolation and Boltzmann transport (54 atoms, 14 bands, 167 irreducible k-points): 4 s on 4 vCPUs (AMD EPYC).", "Together these used 4.0 vCPU-hours."]}}